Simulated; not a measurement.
{"formula": "C9H18AgClN6S3", "space_group": "R3c", "property": "relaxed structure and formation energy", "method": {"name": "r²SCAN+rVV10", "program": "dft", "known_error": "On molecular and organic crystals with hydrogen in our tests, none with a Hubbard U, it put 14 formation energies 0.1 eV per atom below their measured enthalpies, and made volumes 5% too small, on average. Its competing phases and elements may have used any of our builds. Put on one zero, their energies agreed within 0.13 meV per atom in nine of ten, but about one magnetic run in fifty ended in another state."}, "notes": ["The hull is built from a list of measured and predicted phases of these elements, in the same method. Most of those were relaxed by a learned potential and then loosely by DFT, which in a few left the potential's cell as it was.", "In our tests the cohesive energies of 22 transition metals missed by 0.4 eV per atom on average, and a compound carries its elements' errors in proportion.", "The formation energy leaves out zero-point energy, which matters with so much hydrogen, and in our tests those of compounds rich in N–H bonds lay 0.06 to 0.19 eV per atom below their measured enthalpies.", "An organic compound can lie far above the hull and still keep, since its bonds change only over high barriers.", "The groups are judged by their atoms' distances, and leave out bonds to metals.", "A label such as C1 counts that element's sites, in the structure's order.", "The formation energy is relative to fcc Ag, graphite, N₂ molecules, H₂ molecules, orthorhombic S₈ and Cl₂ molecules.", "Our list of phases has no other structure of this formula, so none was compared.", "r²SCAN+rVV10 puts Cu's and Ag's filled d levels too high, so such a compound's gap is typically 0.6 to 1.1 eV too narrow, and can close."], "structure": {"cell": {"a": 14.624, "c": 12.107}, "sites": [["Ag", "6a", 0, 0, 0.002], ["C", "18b", 0.0077, 0.4182, 0.4602], ["C", "18b", 0.0685, 0.5238, 0.6151], ["C", "18b", 0.1115, 0.4085, 0.8848], ["N", "18b", 0.0658, 0.2343, 0.8547], ["N", "18b", 0.1576, 0.3682, 0.965], ["H", "18b", 0.0031, 0.3086, 0.7549], ["H", "18b", 0.0326, 0.2905, 0.254], ["H", "18b", 0.046, 0.1634, 0.8187], ["H", "18b", 0.1377, 0.3488, 0.7294], ["H", "18b", 0.1689, 0.4878, 0.8575], ["H", "18b", 0.1842, 0.4028, 0.0395], ["S", "18b", 0.0399, 0.1879, 0.533], ["Cl", "6a", 0, 0, 0.2678]], "relaxed_in": "r²SCAN+rVV10", "before_relaxation": {"source": "a measured one from the Crystallography Open Database", "space_group": "R3c", "cell": {"a": 14.738, "c": 12.296}, "sites": [["Ag", "6a", 0, 0, 0], ["C", "18b", 0.01, 0.4217, 0.4609], ["C", "18b", 0.07, 0.5249, 0.615], ["C", "18b", 0.1121, 0.4063, 0.8838], ["N", "18b", 0.0678, 0.2329, 0.8548], ["N", "18b", 0.1552, 0.3654, 0.9652], ["H", "18b", 0.011, 0.3081, 0.7611], ["H", "18b", 0.0255, 0.2817, 0.2462], ["H", "18b", 0.0311, 0.1674, 0.8327], ["H", "18b", 0.1323, 0.3454, 0.7367], ["H", "18b", 0.1658, 0.4762, 0.8573], ["H", "18b", 0.1977, 0.4028, 0.0182], ["S", "18b", 0.0403, 0.1872, 0.5328], ["Cl", "6a", 0, 0, 0.2699]]}}, "values": {"formation_energy_eV_per_atom": -0.182, "energy_above_hull_meV_per_atom": 130, "cohesive_energy_eV_per_atom": 4.23, "band_gap_eV": 3.51, "gap_is_direct": false, "least_direct_gap_eV": 3.53, "density_g_per_cm3": 2.0, "volume_Å3_per_atom": 9.83, "magnetic_order": "none", "covalent_groups_of_non_metals_per_formula_unit": {"C3H6N2S": 3}, "dimensions_of_bonding": 1, "is_polar": true, "nearest_neighbours_Å": {"N–H": 1.01, "C–H": 1.09, "C–N": 1.34, "C–S": 1.7, "H–Cl": 2.22, "Ag–S": 2.54}, "neighbours": {"Ag": "3 S at 2.54 Å and 2 Cl at 2.84 and 3.22 Å [distorted AgS₃Cl₂ trigonal bipyramid]", "C1 and C3": "2 H at 1.09 to 1.10 Å (109 to 110° apart), 1 N at 1.46 Å and 1 C at 1.53 Å (N–C–C 101 to 102°)", "C2": "2 N at 1.34 and 1.35 Å (109° apart) and 1 S at 1.70 Å", "N1 and N2": "1 H at 1.01 to 1.02 Å and 2 C at 1.34 to 1.46 Å (C–N–C 111°)", "H1, H2, H4 and H5": "1 C at 1.09 to 1.10 Å", "H3": "1 N at 1.02 Å, facing 1 Cl at 2.22 Å (N–H···Cl 171°)", "H6": "1 N at 1.01 Å, facing 1 S at 2.81 Å (N–H···S 141°)", "S": "1 C at 1.70 Å and 1 Ag at 2.54 Å (C–S–Ag 106°)", "Cl": "3 H at 2.22 Å (bonded to other atoms) and 2 Ag at 2.84 and 3.22 Å (Ag–Cl–Ag 180°)"}, "shortest_distances_of_other_pairs_Å": {"Ag–C": 3.42, "Ag–N": 3.54}, "lowest_mixture_of_other_formulas": [{"formula": "(NH4)2S", "space_group": "Fm-3m", "share_of_atoms": 0.362, "formation_energy_eV_per_atom": -0.377, "structure_is_from": "OQMD"}, {"formula": "C", "share_of_atoms": 0.21}, {"formula": "NH4Cl", "space_group": "P-43m", "share_of_atoms": 0.158, "formation_energy_eV_per_atom": -0.706, "structure_is_from": "the Materials Project"}, {"formula": "C3H6N6", "space_group": "P2_1/c", "share_of_atoms": 0.132, "formation_energy_eV_per_atom": -0.23}, {"formula": "(NH4)2S5", "space_group": "P2_1/c", "share_of_atoms": 0.099, "formation_energy_eV_per_atom": -0.3, "structure_is_from": "the Materials Project"}, {"formula": "Ag2S", "space_group": "P2_1/c", "share_of_atoms": 0.04, "formation_energy_eV_per_atom": -0.107, "structure_is_from": "the Materials Project"}], "energy_above_that_mixture_meV_per_atom": 130}, "measured": ["Measured at 100 K: a = 14.738 Å and c = 12.296 Å (Bowmaker et al., Dalton Transactions, 2008; COD 7004204). The relaxed volume is 3.0% smaller. In the measured cell, the relaxed fractional coordinates put every atom but H within 0.05 Å of its measured place, and every H within 0.33 Å. A measured place of H is often rough, above all where it was found with X-rays, which hardly see H and put it too near the atom that it is bonded to."], "notes_on_the_results": {"notes": ["DFT reaches this structure both by itself and after a learned potential has taken the relaxation's first steps. No distortion of lower symmetry was looked for, except any that an order of spins or orbitals brings, so the crystal may be unstable against one.", "Through its 3 S and 2 Cl, Ag shares corners with 2 Ag (Ag–Cl–Ag 180°). That count leaves out C and N.", "The strongest bonds, judged by their lengths, form chains, and the shortest contact between those is H–H at 2.31 Å. Between atoms other than H it is N–N at 3.14 Å.", "No moments survive from a start with parallel spins.", "The band gap is indirect, from Γ to a point near k = (0.05, 0.95, 0.06). The least direct gap lies at a point near k = (0.96, 0.04, 0). Here k is in the reciprocal axes of the conventional cell."]}, "run_times": {"relaxation_and_ground_state": ["The learned potential PET-MAD, first guess at the structure, which DFT may not use (76 atoms): 21 s on 4 vCPUs (AMD EPYC).", "r²SCAN+rVV10 single point, 2 runs (76 atoms, 3×3×3 k-mesh, spin-polarised): 16 to 25 s each on 16 vCPUs.", "r²SCAN+rVV10 relaxation, 3 runs (76 atoms): from 15 s (4×4×4 k-mesh, 2 steps) to 33 s (3×3×3 k-mesh, 9 steps) on 16 vCPUs, summing to 76 s.", "r²SCAN+rVV10 single point with band energies, 3 runs (76 atoms, 3×3×3 k-mesh): from 19 s (bands at 32 k-points) to 39 s (bands at 24 k-points) on 16 vCPUs, summing to 82 s.", "Together these used 54 vCPU-minutes."]}}